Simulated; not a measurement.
{"formula": "SrAuScTe3", "space_group": "Pnma", "property": "Mössbauer parameters", "of": {"nucleus": "197Au"}, "method": {"name": "r²SCAN+rVV10", "program": "dft", "known_error": "Those of linear gold(I) were 11 to 38% too small, and those of square-planar gold(III) up to 1.9 mm/s off, most of all where the measured one is near zero."}, "notes": ["Spin–orbit coupling is left out, which can move the gradients at and beside Au and Te. In our tests it moved some heavy elements' by next to nothing, and Bi's in Bi₂Se₃ by over half.", "The remaining notes are on the crystal's structure and ground state.", "Without spin–orbit coupling, a narrow gap in r²SCAN+rVV10 of a compound of Sb, Te, Hg or Tl can be too wide as well as too narrow.", "With spin–orbit coupling a gap in r²SCAN+rVV10 is usually too narrow, so it needn't be nearer the real one than the gap without."], "caution": "The crystal's structure or ground state is in some doubt; see the notes after the results.", "values": {"sites": {"Au": {"isomer_shift_mm_per_s": null, "quadrupole_splitting_mm_per_s": 0.53, "Vzz_1e21_V_per_m2": 5.0, "asymmetry": 0.12, "Vzz_axis": "towards a neighbouring Te"}}}, "structure": {"cell": {"a": 14.193, "b": 4.269, "c": 11.351}, "sites": [["Sr", "4c", 0.2176, 0.25, 0.0547], ["Au", "4c", 0.4925, 0.25, 0.5879], ["Sc", "4c", 0.0105, 0.25, 0.3293], ["Te", "4c", 0.1039, 0.25, 0.5621], ["Te", "4c", 0.3556, 0.25, 0.762], ["Te", "4c", 0.3805, 0.25, 0.3663]], "relaxed_in": "r²SCAN+rVV10", "starting_structure": "a calculated one from the Open Quantum Materials Database"}, "ground_state": {"method": "r²SCAN+rVV10", "program": "dft", "energy_above_hull_meV_per_atom": 21, "magnetic_order": "none"}, "notes_on_the_results": {"notes": ["The parameters are for atoms at rest. Velocities are for the γ ray of 77.3 keV. The splitting has the sign of eQVzz, for the ground level's tabulated quadrupole moment Q of +547 mb (Stone, IAEA, INDC(NDS)-0833, 2021).", "At Au the isomer shift comes out as −0.92 mm/s.", "By Löwdin's projections in the DFT code, Au's d orbitals hold 9.76 electrons, and dxy + dx²−y² − (dxz + dyz)/2 − dz² is 0.00, with z along the axis of Vzz. These counts move charge from anions to cations, so they compare only between sites with like neighbours, and to about 0.03 electron. A positive imbalance makes Vzz more positive, but uneven p orbitals, which aren't counted, often outweigh it.", "The isomer shift is against a source in Pt, from the density at the nucleus by a straight line that is fitted to the measured shifts of 12 sites. It misses those by nearly a fifth of their range, so the shift isn't given as a value.", "The remaining notes are on the crystal's structure and ground state.", "The ground state's band edges weren't searched for again with spin–orbit coupling, so its gap with that may be too wide."]}, "run_times": {"this_property": ["r²SCAN+rVV10 single point with electric field gradients (24 atoms, 56 k-points): 40 s on 4 vCPUs (Intel Xeon).", "r²SCAN+rVV10 single point (24 atoms, 56 k-points): 35 s on 16 vCPUs (AMD EPYC).", "Together these used 12 vCPU-minutes."]}}